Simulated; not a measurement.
{"formula": "SbSI", "space_group": "Pnma", "property": "permittivity and refractive index", "units": {}, "notes": ["The starting structure is a measured one from the Crystallography Open Database, with 12 atoms in the primitive cell.", "A method without structure_from relaxed the crystal itself. Its time sums all of its runs on this crystal, with any search of magnetic orders. A method with structure_from starts from that ground state, whose runs its time leaves out, and so does one with relaxed_again_from, which then relaxes the crystal by its own method. Runs on elements and free atoms, which many crystals share, are mostly left out too. Machines differ, so like runs' times can differ severalfold. K-points are counted before symmetry."], "notes_on_several_methods": [{"methods": ["B3LYP", "HSE06 in our DFT code, on the structure from HSE06", "HSE06+D3", "HSEsol", "PBE0", "r²SCAN0", "r²SCANh"], "note": "The force constants come from a coarser k-mesh than usual, and are corrected by the change that r²SCAN shows between the two."}], "caution": "Some of these results are doubtful; see the notes after them.", "calculated": {"the local density approximation": [{"method": "LDA", "program": "our DFT code", "structure_from": "LDA", "calculation": "the dielectric response", "qualified_as": {"refractive index": "of the electrons alone, at long wavelengths", "birefringence": "of the electrons alone, at long wavelengths; in size"}, "values": {"static permittivity": 49.2, "electronic permittivity": 12.1, "refractive index": 3.48, "birefringence": 0.864}, "details": {"static permittivity": "a mean over directions, with 13.3 along a, 110 along b and 24.7 along c of the calculated Pnma cell", "electronic permittivity": "a mean over directions, with 9.28 along a, 15.3 along b and 11.7 along c of the calculated Pnma cell", "refractive index": "a mean over directions, with 3.05 along a, 3.91 along b and 3.42 along c of the calculated Pnma cell"}, "vCPU_hours": 1.5, "longest_run": "Our DFT code, LDA DFPT Γ-point phonons, permittivity and Born charges with their ground state (12 atoms, 60 k-points, 1,152-point k-mesh for the field's response in a reduced basis): 5.5 min on 16 vCPUs (AMD EPYC)"}], "GGAs": [{"method": "BLYP", "program": "our DFT code", "structure_from": "BLYP", "calculation": "the dielectric response", "qualified_as": {"refractive index": "of the electrons alone, at long wavelengths", "birefringence": "of the electrons alone, at long wavelengths; in size"}, "caution": "Some of these results are doubtful; see the notes after them.", "values": {"electronic permittivity": 4.4, "refractive index": 2.1, "birefringence": 1.18}, "details": {"electronic permittivity": "a mean over directions, with 2.41 along a, 7.49 along b and 3.3 along c of the calculated Pnma cell", "refractive index": "a mean over directions, with 1.55 along a, 2.74 along b and 1.82 along c of the calculated Pnma cell"}, "vCPU_hours": 2.5, "longest_run": "Our DFT code, BLYP DFPT Γ-point phonons, permittivity and Born charges with their ground state (12 atoms, 24 k-points, 128-point k-mesh for the field's response in a reduced basis): 6.8 min on 16 vCPUs (AMD EPYC)", "notes_on_the_results": {"notes": ["A vibration at Γ is imaginary, at 34i cm⁻¹, so in BLYP the crystal would distort, unless zero-point motion or heat holds it.", "Other imaginary ones lie at 32i, 30i and 28i cm⁻¹, among others."]}}, {"method": "PBE", "program": "our DFT code", "structure_from": "PBE", "calculation": "the dielectric response", "qualified_as": {"refractive index": "of the electrons alone, at long wavelengths", "birefringence": "of the electrons alone, at long wavelengths; in size"}, "caution": "Some of these results are doubtful; see the notes after them.", "values": {"static permittivity": 88.3, "electronic permittivity": 8.22, "refractive index": 2.87, "birefringence": 1.03}, "details": {"static permittivity": "a mean over directions, with 7.73 along a, 240 along b and 17.1 along c of the calculated Pnma cell", "electronic permittivity": "a mean over directions, with 5.6 along a, 11.5 along b and 7.51 along c of the calculated Pnma cell", "refractive index": "a mean over directions, with 2.37 along a, 3.4 along b and 2.74 along c of the calculated Pnma cell"}, "vCPU_hours": 1.6, "longest_run": "Our DFT code, PBE DFPT Γ-point phonons, permittivity and Born charges with their ground state (12 atoms, 40 k-points, 504-point k-mesh for the field's response in a reduced basis): 5.9 min on 16 vCPUs (AMD EPYC)", "notes_on_the_results": {"notes": ["The lowest frequency is too near zero to tell whether the crystal would distort, since for such a vibration a real one under 20 cm⁻¹ can't be told from an imaginary one."]}}, {"method": "PBEsol", "program": "our DFT code", "structure_from": "PBEsol", "calculation": "the dielectric response", "qualified_as": {"refractive index": "of the electrons alone, at long wavelengths", "birefringence": "of the electrons alone, at long wavelengths; in size"}, "values": {"static permittivity": 51.4, "electronic permittivity": 11.0, "refractive index": 3.32, "birefringence": 0.887}, "details": {"static permittivity": "a mean over directions, with 11.8 along a, 120 along b and 22.6 along c of the calculated Pnma cell", "electronic permittivity": "a mean over directions, with 8.29 along a, 14.2 along b and 10.5 along c of the calculated Pnma cell", "refractive index": "a mean over directions, with 2.88 along a, 3.77 along b and 3.24 along c of the calculated Pnma cell"}, "vCPU_hours": 1.3, "longest_run": "Our DFT code, PBEsol DFPT Γ-point phonons, permittivity and Born charges with their ground state (12 atoms, 40 k-points, 1,152-point k-mesh for the field's response in a reduced basis): 4.8 min on 16 vCPUs (AMD EPYC)"}, {"method": "PBEsol", "program": "our DFT code", "structure_from": "r²SCAN+rVV10", "calculation": "the electrons' response", "qualified_as": {"electronic permittivity": "on the structure from r²SCAN+rVV10", "refractive index": "on the structure from r²SCAN+rVV10, of the electrons alone, at long wavelengths", "birefringence": "on the structure from r²SCAN+rVV10, of the electrons alone, at long wavelengths; in size"}, "values": {"electronic permittivity": 10.3, "refractive index": 3.21, "birefringence": 1.01}, "details": {"electronic permittivity": "a mean over directions, with 7.26 along a, 13.7 along b and 9.91 along c of the calculated Pnma cell", "refractive index": "a mean over directions, with 2.69 along a, 3.7 along b and 3.15 along c of the calculated Pnma cell"}, "vCPU_hours": 0.54, "longest_run": "Our DFT code, PBEsol DFPT permittivity and Born charges with their ground state (12 atoms, 40 k-points, 1,152-point k-mesh for the field's response in a reduced basis): 2.0 min on 16 vCPUs (Intel Xeon)"}, {"method": "revPBE", "program": "our DFT code", "structure_from": "revPBE", "calculation": "the dielectric response", "qualified_as": {"refractive index": "of the electrons alone, at long wavelengths", "birefringence": "of the electrons alone, at long wavelengths; in size"}, "caution": "Some of these results are doubtful; see the notes after them.", "values": {"electronic permittivity": 4.41, "refractive index": 2.1, "birefringence": 1.23}, "details": {"electronic permittivity": "a mean over directions, with 2.27 along a, 7.49 along b and 3.48 along c of the calculated Pnma cell", "refractive index": "a mean over directions, with 1.51 along a, 2.74 along b and 1.86 along c of the calculated Pnma cell"}, "vCPU_hours": 3.7, "longest_run": "Our DFT code, revPBE DFPT Γ-point phonons, permittivity and Born charges with their ground state (12 atoms, 32 k-points, 192-point k-mesh for the field's response in a reduced basis): 10 min on 16 vCPUs (Intel Xeon)", "notes_on_the_results": {"notes": ["The static permittivity is too unsure to count as a result. A polar vibration, at 9 cm⁻¹, is too near zero to tell whether the crystal would distort, since for such a vibration a real frequency under 20 cm⁻¹ can't be told from an imaginary one."]}}, {"method": "RPBE", "program": "our DFT code", "structure_from": "RPBE", "calculation": "the dielectric response", "qualified_as": {"refractive index": "of the electrons alone, at long wavelengths", "birefringence": "of the electrons alone, at long wavelengths; in size"}, "caution": "Some of these results are doubtful; see the notes after them.", "values": {"electronic permittivity": 4.8, "refractive index": 2.19, "birefringence": 1.25}, "details": {"electronic permittivity": "a mean over directions, with 2.5 along a, 8.01 along b and 3.89 along c of the calculated Pnma cell", "refractive index": "a mean over directions, with 1.58 along a, 2.83 along b and 1.97 along c of the calculated Pnma cell"}, "vCPU_hours": 2.6, "longest_run": "Our DFT code, RPBE DFPT Γ-point phonons, permittivity and Born charges with their ground state (12 atoms, 32 k-points, 192-point k-mesh for the field's response in a reduced basis): 7.4 min on 16 vCPUs (AMD EPYC)", "notes_on_the_results": {"notes": ["The static permittivity is too unsure to count as a result. A polar vibration, at 14i cm⁻¹, is too near zero to tell whether the crystal would distort, since for such a vibration a real frequency under 20 cm⁻¹ can't be told from an imaginary one.", "Other imaginary ones lie at 10i and 3i cm⁻¹."]}}], "GGAs with dispersion forces": [{"method": "PBE+D3", "program": "our DFT code", "structure_from": "PBE+D3", "calculation": "the dielectric response", "qualified_as": {"refractive index": "of the electrons alone, at long wavelengths", "birefringence": "of the electrons alone, at long wavelengths; in size"}, "values": {"static permittivity": 55.5, "electronic permittivity": 10.9, "refractive index": 3.31, "birefringence": 0.892}, "details": {"static permittivity": "a mean over directions, with 11.6 along a, 132 along b and 22.4 along c of the calculated Pnma cell", "electronic permittivity": "a mean over directions, with 8.19 along a, 14.1 along b and 10.5 along c of the calculated Pnma cell", "refractive index": "a mean over directions, with 2.86 along a, 3.75 along b and 3.25 along c of the calculated Pnma cell"}, "vCPU_hours": 0.82, "longest_run": "Our DFT code, PBE+D3 DFPT Γ-point phonons, permittivity and Born charges with their ground state (12 atoms, 40 k-points, 1,152-point k-mesh for the field's response in a reduced basis): 3.1 min on 16 vCPUs (AMD EPYC)"}, {"method": "revPBE+D3", "program": "our DFT code", "structure_from": "revPBE+D3", "calculation": "the dielectric response", "qualified_as": {"refractive index": "of the electrons alone, at long wavelengths", "birefringence": "of the electrons alone, at long wavelengths; in size"}, "values": {"static permittivity": 49.0, "electronic permittivity": 11.6, "refractive index": 3.4, "birefringence": 0.848}, "details": {"static permittivity": "a mean over directions, with 12.7 along a, 110 along b and 23.9 along c of the calculated Pnma cell", "electronic permittivity": "a mean over directions, with 8.89 along a, 14.7 along b and 11.2 along c of the calculated Pnma cell", "refractive index": "a mean over directions, with 2.98 along a, 3.83 along b and 3.35 along c of the calculated Pnma cell"}, "vCPU_hours": 1.6, "longest_run": "Our DFT code, revPBE+D3 DFPT Γ-point phonons, permittivity and Born charges with their ground state (12 atoms, 60 k-points, 1,152-point k-mesh for the field's response in a reduced basis): 6.1 min on 16 vCPUs (AMD EPYC)"}], "meta-GGAs": [{"method": "r²SCAN", "program": "our DFT code", "structure_from": "r²SCAN+rVV10", "calculation": "the dielectric response", "qualified_as": {"refractive index": "of the electrons alone, at long wavelengths", "birefringence": "of the electrons alone, at long wavelengths; in size"}, "values": {"electronic permittivity": 9.06, "refractive index": 3.01, "birefringence": 0.952}, "details": {"electronic permittivity": "a mean over directions, with 6.39 along a, 12.1 along b and 8.68 along c of the calculated Pnma cell", "refractive index": "a mean over directions, with 2.53 along a, 3.48 along b and 2.95 along c of the calculated Pnma cell"}, "vCPU_hours": 2.4, "longest_run": "Our DFT code, r²SCAN DFPT permittivity and Born charges with their ground state (12 atoms, 40 k-points, 672-point k-mesh for the field's response in a reduced basis): 4.6 min on 16 vCPUs (AMD EPYC)", "time_is_shared_with": ["r²SCAN+rVV10"]}, {"method": "r²SCAN", "program": "our DFT code", "structure_from": "r²SCAN", "calculation": "the dielectric response", "qualified_as": {"refractive index": "of the electrons alone, at long wavelengths", "birefringence": "of the electrons alone, at long wavelengths; in size"}, "caution": "Some of these results are doubtful; see the notes after them.", "values": {"electronic permittivity": 8.21, "refractive index": 2.86, "birefringence": 1.01}, "details": {"electronic permittivity": "a mean over directions, with 5.55 along a, 11.3 along b and 7.75 along c of the calculated Pnma cell", "refractive index": "a mean over directions, with 2.36 along a, 3.36 along b and 2.78 along c of the calculated Pnma cell"}, "vCPU_hours": 1.1, "longest_run": "Our DFT code, r²SCAN DFPT Γ-point phonons, permittivity and Born charges with their ground state (12 atoms, 40 k-points, 672-point k-mesh for the field's response in a reduced basis): 4.2 min on 16 vCPUs (AMD EPYC)", "notes_on_the_results": {"notes": ["The static permittivity is too unsure to count as a result. A polar vibration, at 13 cm⁻¹, is too near zero to tell whether the crystal would distort, since for such a vibration a real frequency under 20 cm⁻¹ can't be told from an imaginary one."]}}, {"method": "r²SCAN", "program": "our DFT code", "structure_from": "r²SCAN+D4", "calculation": "the dielectric response", "qualified_as": {"refractive index": "of the electrons alone, at long wavelengths", "birefringence": "of the electrons alone, at long wavelengths; in size"}, "values": {"electronic permittivity": 8.76, "refractive index": 2.96, "birefringence": 0.971}, "details": {"electronic permittivity": "a mean over directions, with 6.09 along a, 11.8 along b and 8.36 along c of the calculated Pnma cell", "refractive index": "a mean over directions, with 2.47 along a, 3.44 along b and 2.89 along c of the calculated Pnma cell"}, "vCPU_hours": 1.4, "longest_run": "Our DFT code, r²SCAN DFPT permittivity and Born charges with their ground state (12 atoms, 40 k-points, 672-point k-mesh for the field's response in a reduced basis): 4.2 min on 16 vCPUs (AMD EPYC)", "time_is_shared_with": ["r²SCAN+D4"]}, {"method": "r²SCAN with spin–orbit coupling, by independent particles and with the shift to HSE06's gap", "program": "our DFT code", "structure_from": "r²SCAN+rVV10", "calculation": "an absorption spectrum with spin–orbit coupling", "qualified_as": {"electronic permittivity": "a mean over directions"}, "values": {"electronic permittivity": 9.68}, "vCPU_hours": 16, "longest_run": "Our DFT code, r²SCAN+SOC single point with independent-particle optics (12 atoms, 72 k-points, 1,944-point k-mesh for the optics, 128 empty bands): 23 min on 32 vCPUs (AMD EPYC)", "time_is_shared_with": ["r²SCAN with spin–orbit coupling, by independent particles and with the shift to HSE06's gap, at 589 nm", "r²SCAN with spin–orbit coupling, by independent particles and with the shift to HSE06's gap, at long wavelengths"]}, {"method": "r²SCAN with spin–orbit coupling, by independent particles and with the shift to HSE06's gap, at 589 nm", "program": "our DFT code", "structure_from": "r²SCAN+rVV10", "calculation": "an absorption spectrum with spin–orbit coupling", "qualified_as": {"refractive index": "a mean over directions", "birefringence": "in size"}, "values": {"refractive index": 3.87, "birefringence": 1.27}, "vCPU_hours": 16, "longest_run": "Our DFT code, r²SCAN+SOC single point with independent-particle optics (12 atoms, 72 k-points, 1,944-point k-mesh for the optics, 128 empty bands): 23 min on 32 vCPUs (AMD EPYC)", "time_is_shared_with": ["r²SCAN with spin–orbit coupling, by independent particles and with the shift to HSE06's gap", "r²SCAN with spin–orbit coupling, by independent particles and with the shift to HSE06's gap, at long wavelengths"]}, {"method": "r²SCAN with spin–orbit coupling, by independent particles and with the shift to HSE06's gap, at long wavelengths", "program": "our DFT code", "structure_from": "r²SCAN+rVV10", "calculation": "an absorption spectrum with spin–orbit coupling", "qualified_as": {"refractive index": "a mean over directions", "birefringence": "in size"}, "values": {"refractive index": 3.11, "birefringence": 0.67}, "vCPU_hours": 16, "longest_run": "Our DFT code, r²SCAN+SOC single point with independent-particle optics (12 atoms, 72 k-points, 1,944-point k-mesh for the optics, 128 empty bands): 23 min on 32 vCPUs (AMD EPYC)", "time_is_shared_with": ["r²SCAN with spin–orbit coupling, by independent particles and with the shift to HSE06's gap", "r²SCAN with spin–orbit coupling, by independent particles and with the shift to HSE06's gap, at 589 nm"]}, {"method": "r²SCAN+D3", "program": "our DFT code", "structure_from": "r²SCAN+D3", "calculation": "the dielectric response", "qualified_as": {"refractive index": "of the electrons alone, at long wavelengths", "birefringence": "of the electrons alone, at long wavelengths; in size"}, "values": {"static permittivity": 134, "electronic permittivity": 8.94, "refractive index": 2.99, "birefringence": 0.959}, "details": {"static permittivity": "a mean over directions, with 8.32 along a, 377 along b and 17.1 along c of the calculated Pnma cell", "electronic permittivity": "a mean over directions, with 6.27 along a, 12 along b and 8.56 along c of the calculated Pnma cell", "refractive index": "a mean over directions, with 2.5 along a, 3.46 along b and 2.93 along c of the calculated Pnma cell"}, "vCPU_hours": 2.3, "longest_run": "Our DFT code, r²SCAN+D3 DFPT Γ-point phonons, permittivity and Born charges with their ground state (12 atoms, 40 k-points, 672-point k-mesh for the field's response in a reduced basis): 8.5 min on 16 vCPUs (AMD EPYC)"}, {"method": "r²SCAN+D4", "program": "our DFT code", "structure_from": "r²SCAN+D4", "calculation": "the dielectric response", "values": {"static permittivity": 161}, "details": {"static permittivity": "a mean over directions, with 8.06 along a, 459 along b and 16.6 along c of the calculated Pnma cell"}, "vCPU_hours": 1.4, "longest_run": "Our DFT code, r²SCAN DFPT permittivity and Born charges with their ground state (12 atoms, 40 k-points, 672-point k-mesh for the field's response in a reduced basis): 4.2 min on 16 vCPUs (AMD EPYC)", "time_is_shared_with": ["r²SCAN"]}, {"method": "r²SCAN+rVV10", "program": "our DFT code", "structure_from": "r²SCAN+rVV10", "calculation": "the dielectric response", "values": {"static permittivity": 120}, "details": {"static permittivity": "a mean over directions, with 8.49 along a, 335 along b and 17.5 along c of the calculated Pnma cell"}, "vCPU_hours": 2.4, "longest_run": "Our DFT code, r²SCAN DFPT permittivity and Born charges with their ground state (12 atoms, 40 k-points, 672-point k-mesh for the field's response in a reduced basis): 4.6 min on 16 vCPUs (AMD EPYC)", "time_is_shared_with": ["r²SCAN"]}, {"method": "r²SCAN+rVV10", "program": "VASP 6.6.1", "structure_from": "r²SCAN+rVV10", "calculation": "the dielectric response", "qualified_as": {"refractive index": "of the electrons alone, at long wavelengths", "birefringence": "of the electrons alone, at long wavelengths; in size"}, "notes": ["VASP calculated the response to a field from finite fields, and the vibrations at Γ from displacements in r²SCAN+rVV10, for the crystal as our DFT code relaxed it."], "values": {"static permittivity": 109, "electronic permittivity": 9.09, "refractive index": 3.02, "birefringence": 0.94}, "details": {"static permittivity": "a mean over directions, with 8.54 along a, 300 along b and 17.5 along c of the calculated Pnma cell", "electronic permittivity": "a mean over directions, with 6.44 along a, 12.1 along b and 8.73 along c of the calculated Pnma cell", "refractive index": "a mean over directions, with 2.54 along a, 3.48 along b and 2.95 along c of the calculated Pnma cell"}}, {"method": "r²SCAN+rVV10 with independent particles and r²SCAN+rVV10's gap", "program": "our DFT code", "structure_from": "r²SCAN+rVV10", "calculation": "an absorption spectrum", "qualified_as": {"electronic permittivity": "a mean over directions", "refractive index": "at long wavelengths; a mean over directions", "birefringence": "at long wavelengths; in size"}, "values": {"electronic permittivity": 10.4, "refractive index": 3.23, "birefringence": 0.697}, "vCPU_hours": 0.89, "longest_run": "Our DFT code, r²SCAN+rVV10 single point with independent-particle optics (12 atoms, 60 k-points, 64 empty bands): 13 min on 4 vCPUs (Intel Xeon)"}], "hybrid functionals": [{"method": "B3LYP", "program": "our DFT code", "structure_from": "B3LYP", "calculation": "the dielectric response", "qualified_as": {"refractive index": "of the electrons alone, at long wavelengths", "birefringence": "of the electrons alone, at long wavelengths; in size"}, "caution": "Some of these results are doubtful; see the notes after them.", "values": {"electronic permittivity": 5.46, "refractive index": 2.34, "birefringence": 1.11}, "details": {"electronic permittivity": "a mean over directions, with 3.24 along a, 8.48 along b and 4.66 along c of the calculated Pnma cell", "refractive index": "a mean over directions, with 1.8 along a, 2.91 along b and 2.16 along c of the calculated Pnma cell"}, "vCPU_hours": 68, "longest_run": "Our DFT code, B3LYP DFPT permittivity and Born charges with their ground state (12 atoms, 63 k-points): 1.8 h on 32 vCPUs (AMD EPYC)", "notes_on_the_results": {"notes": ["A vibration at Γ is imaginary, at 61i cm⁻¹, so in B3LYP the crystal would distort, unless zero-point motion or heat holds it.", "Other imaginary ones lie at 56i, 56i and 50i cm⁻¹, among others."]}}, {"method": "HSE06", "program": "our DFT code", "structure_from": "HSE06", "calculation": "the dielectric response", "qualified_as": {"refractive index": "of the electrons alone, at long wavelengths", "birefringence": "of the electrons alone, at long wavelengths; in size"}, "caution": "Some of these results are doubtful; see the notes after them.", "values": {"electronic permittivity": 7.31, "refractive index": 2.7, "birefringence": 0.997}, "details": {"electronic permittivity": "a mean over directions, with 4.91 along a, 10.3 along b and 6.71 along c of the calculated Pnma cell", "refractive index": "a mean over directions, with 2.22 along a, 3.21 along b and 2.59 along c of the calculated Pnma cell"}, "vCPU_hours": 23, "longest_run": "Our DFT code, HSE06 DFPT permittivity and Born charges with their ground state (12 atoms, 48 k-points): 28 min on 32 vCPUs (Intel Xeon)", "notes_on_the_results": {"notes": ["A vibration at Γ is imaginary, at 31i cm⁻¹, so in HSE06 the crystal would distort, unless zero-point motion or heat holds it.", "Other imaginary ones lie at 15i and 11i cm⁻¹."]}}, {"method": "HSE06", "program": "our DFT code", "structure_from": "r²SCAN+rVV10", "calculation": "the electrons' response", "qualified_as": {"electronic permittivity": "on the structure from r²SCAN+rVV10", "refractive index": "on the structure from r²SCAN+rVV10, of the electrons alone, at long wavelengths", "birefringence": "on the structure from r²SCAN+rVV10, of the electrons alone, at long wavelengths; in size"}, "caution": "Some of these results are doubtful; see the notes after them.", "values": {"electronic permittivity": 8.69, "refractive index": 2.95, "birefringence": 0.938}, "details": {"electronic permittivity": "a mean over directions, with 6.11 along a, 11.6 along b and 8.33 along c of the calculated Pnma cell", "refractive index": "a mean over directions, with 2.47 along a, 3.41 along b and 2.89 along c of the calculated Pnma cell"}, "vCPU_hours": 28, "longest_run": "Our DFT code, HSE06 DFPT permittivity and Born charges with their ground state (12 atoms, 72 k-points): 44 min on 32 vCPUs (Intel Xeon)"}, {"method": "HSE06+D3", "program": "our DFT code", "structure_from": "HSE06+D3", "calculation": "the dielectric response", "qualified_as": {"refractive index": "of the electrons alone, at long wavelengths", "birefringence": "of the electrons alone, at long wavelengths; in size"}, "caution": "Some of these results are doubtful; see the notes after them.", "values": {"electronic permittivity": 9.67, "refractive index": 3.11, "birefringence": 0.849}, "details": {"electronic permittivity": "a mean over directions, with 7.22 along a, 12.5 along b and 9.29 along c of the calculated Pnma cell", "refractive index": "a mean over directions, with 2.69 along a, 3.54 along b and 3.05 along c of the calculated Pnma cell"}, "vCPU_hours": 25, "longest_run": "Our DFT code, HSE06 DFPT permittivity and Born charges with their ground state (12 atoms, 72 k-points): 26 min on 32 vCPUs (AMD EPYC)", "notes_on_the_results": {"notes": ["The static permittivity is too unsure to count as a result. It rests on a soft polar vibration, at about 36 cm⁻¹, which may need a finer k-mesh than this calculation has."]}}, {"method": "HSEsol", "program": "our DFT code", "structure_from": "HSEsol", "calculation": "the dielectric response", "qualified_as": {"refractive index": "of the electrons alone, at long wavelengths", "birefringence": "of the electrons alone, at long wavelengths; in size"}, "caution": "Some of these results are doubtful; see the notes after them.", "values": {"electronic permittivity": 8.88, "refractive index": 2.98, "birefringence": 0.905}, "details": {"electronic permittivity": "a mean over directions, with 6.42 along a, 11.8 along b and 8.4 along c of the calculated Pnma cell", "refractive index": "a mean over directions, with 2.53 along a, 3.44 along b and 2.9 along c of the calculated Pnma cell"}, "vCPU_hours": 41, "longest_run": "Our DFT code, HSEsol DFPT permittivity and Born charges with their ground state (12 atoms, 72 k-points): 56 min on 32 vCPUs (Intel Xeon)", "notes_on_the_results": {"notes": ["The static permittivity is too unsure to count as a result. A polar vibration, at 19 cm⁻¹, is too near zero to tell whether the crystal would distort, since for such a vibration a real frequency under 20 cm⁻¹ can't be told from an imaginary one."]}}, {"method": "PBE0", "program": "our DFT code", "structure_from": "PBE0", "calculation": "the dielectric response", "qualified_as": {"refractive index": "of the electrons alone, at long wavelengths", "birefringence": "of the electrons alone, at long wavelengths; in size"}, "caution": "Some of these results are doubtful; see the notes after them.", "values": {"electronic permittivity": 7.29, "refractive index": 2.7, "birefringence": 0.987}, "details": {"electronic permittivity": "a mean over directions, with 4.91 along a, 10.3 along b and 6.7 along c of the calculated Pnma cell", "refractive index": "a mean over directions, with 2.22 along a, 3.2 along b and 2.59 along c of the calculated Pnma cell"}, "vCPU_hours": 17, "longest_run": "Our DFT code, PBE0 DFPT permittivity and Born charges with their ground state (12 atoms, 48 k-points): 15 min on 32 vCPUs (AMD EPYC)", "notes_on_the_results": {"notes": ["A vibration at Γ is imaginary, at 38i cm⁻¹, so in PBE0 the crystal would distort, unless zero-point motion or heat holds it.", "Other imaginary ones lie at 26i and 21i cm⁻¹."]}}, {"method": "r²SCAN+rVV10 with independent particles and HSE06's gap", "program": "our DFT code", "structure_from": "r²SCAN+rVV10", "calculation": "an absorption spectrum", "qualified_as": {"electronic permittivity": "a mean over directions"}, "values": {"electronic permittivity": 9.49}, "vCPU_hours": 1.3, "longest_run": "Our DFT code, r²SCAN+rVV10 single point with independent-particle optics (12 atoms, 60 k-points, 64 empty bands): 12 min on 4 vCPUs (Intel Xeon)", "time_is_shared_with": ["r²SCAN+rVV10 with independent particles and HSE06's gap, at 589 nm", "r²SCAN+rVV10 with independent particles and HSE06's gap, at long wavelengths"]}, {"method": "r²SCAN+rVV10 with independent particles and HSE06's gap, at 589 nm", "program": "our DFT code", "structure_from": "r²SCAN+rVV10", "calculation": "an absorption spectrum", "qualified_as": {"refractive index": "a mean over directions", "birefringence": "in size"}, "values": {"refractive index": 3.63, "birefringence": 0.987}, "vCPU_hours": 1.3, "longest_run": "Our DFT code, r²SCAN+rVV10 single point with independent-particle optics (12 atoms, 60 k-points, 64 empty bands): 12 min on 4 vCPUs (Intel Xeon)", "time_is_shared_with": ["r²SCAN+rVV10 with independent particles and HSE06's gap", "r²SCAN+rVV10 with independent particles and HSE06's gap, at long wavelengths"]}, {"method": "r²SCAN+rVV10 with independent particles and HSE06's gap, at long wavelengths", "program": "our DFT code", "structure_from": "r²SCAN+rVV10", "calculation": "an absorption spectrum", "qualified_as": {"refractive index": "a mean over directions", "birefringence": "in size"}, "values": {"refractive index": 3.08, "birefringence": 0.627}, "vCPU_hours": 1.3, "longest_run": "Our DFT code, r²SCAN+rVV10 single point with independent-particle optics (12 atoms, 60 k-points, 64 empty bands): 12 min on 4 vCPUs (Intel Xeon)", "time_is_shared_with": ["r²SCAN+rVV10 with independent particles and HSE06's gap", "r²SCAN+rVV10 with independent particles and HSE06's gap, at 589 nm"]}, {"method": "r²SCAN0", "program": "our DFT code", "structure_from": "r²SCAN0", "calculation": "the dielectric response", "qualified_as": {"refractive index": "of the electrons alone, at long wavelengths", "birefringence": "of the electrons alone, at long wavelengths; in size"}, "caution": "Some of these results are doubtful; see the notes after them.", "values": {"electronic permittivity": 7.39, "refractive index": 2.72, "birefringence": 0.977}, "details": {"electronic permittivity": "a mean over directions, with 4.96 along a, 10.3 along b and 6.94 along c of the calculated Pnma cell", "refractive index": "a mean over directions, with 2.23 along a, 3.2 along b and 2.63 along c of the calculated Pnma cell"}, "vCPU_hours": 21, "longest_run": "Our DFT code, r²SCAN0 DFPT Γ-point phonons with their ground state (12 atoms, 12 k-points): 22 min on 16 vCPUs (AMD EPYC)", "notes_on_the_results": {"notes": ["A vibration at Γ is imaginary, at 47i cm⁻¹, so in r²SCAN0 the crystal would distort, unless zero-point motion or heat holds it.", "Other imaginary ones lie at 34i, 33i and 15i cm⁻¹."]}}, {"method": "r²SCANh", "program": "our DFT code", "structure_from": "r²SCANh", "calculation": "the dielectric response", "qualified_as": {"refractive index": "of the electrons alone, at long wavelengths", "birefringence": "of the electrons alone, at long wavelengths; in size"}, "caution": "Some of these results are doubtful; see the notes after them.", "values": {"electronic permittivity": 7.77, "refractive index": 2.79, "birefringence": 0.993}, "details": {"electronic permittivity": "a mean over directions, with 5.24 along a, 10.8 along b and 7.29 along c of the calculated Pnma cell", "refractive index": "a mean over directions, with 2.29 along a, 3.28 along b and 2.7 along c of the calculated Pnma cell"}, "vCPU_hours": 16, "longest_run": "Our DFT code, r²SCANh DFPT Γ-point phonons with their ground state (12 atoms, 8 k-points): 16 min on 16 vCPUs (AMD EPYC)", "notes_on_the_results": {"notes": ["A vibration at Γ is imaginary, at 27i cm⁻¹, so in r²SCANh the crystal would distort, unless zero-point motion or heat holds it.", "Other imaginary ones lie at 10i cm⁻¹."]}}], "GW and the Bethe–Salpeter equation": [{"method": "r²SCAN+rVV10 with independent particles and G₀W₀'s gap", "program": "our DFT code", "structure_from": "r²SCAN+rVV10", "calculation": "an absorption spectrum", "qualified_as": {"electronic permittivity": "a mean over directions"}, "values": {"electronic permittivity": 9.15}, "vCPU_hours": 16, "longest_run": "Our DFT code, G₀W₀@r²SCAN quasiparticle energies with their ground state (12 atoms, 2 k-points, 3,523 bands, 260 eV screening cutoff): 41 min on 16 vCPUs (AMD EPYC)", "time_is_shared_with": ["r²SCAN+rVV10 with independent particles and G₀W₀'s gap, at 589 nm", "r²SCAN+rVV10 with independent particles and G₀W₀'s gap, at long wavelengths"]}, {"method": "r²SCAN+rVV10 with independent particles and G₀W₀'s gap, at 589 nm", "program": "our DFT code", "structure_from": "r²SCAN+rVV10", "calculation": "an absorption spectrum", "qualified_as": {"refractive index": "a mean over directions", "birefringence": "in size"}, "notes": ["A shift to G₀W₀'s gap, with no excitons to draw the absorption back down, tends to make the index and its dispersion too low, most where the gap is wide."], "values": {"refractive index": 3.47, "birefringence": 0.889}, "vCPU_hours": 16, "longest_run": "Our DFT code, G₀W₀@r²SCAN quasiparticle energies with their ground state (12 atoms, 2 k-points, 3,523 bands, 260 eV screening cutoff): 41 min on 16 vCPUs (AMD EPYC)", "time_is_shared_with": ["r²SCAN+rVV10 with independent particles and G₀W₀'s gap", "r²SCAN+rVV10 with independent particles and G₀W₀'s gap, at long wavelengths"]}, {"method": "r²SCAN+rVV10 with independent particles and G₀W₀'s gap, at long wavelengths", "program": "our DFT code", "structure_from": "r²SCAN+rVV10", "calculation": "an absorption spectrum", "qualified_as": {"refractive index": "a mean over directions", "birefringence": "in size"}, "notes": ["A shift to G₀W₀'s gap, with no excitons to draw the absorption back down, tends to make the index and its dispersion too low, most where the gap is wide."], "values": {"refractive index": 3.02, "birefringence": 0.601}, "vCPU_hours": 16, "longest_run": "Our DFT code, G₀W₀@r²SCAN quasiparticle energies with their ground state (12 atoms, 2 k-points, 3,523 bands, 260 eV screening cutoff): 41 min on 16 vCPUs (AMD EPYC)", "time_is_shared_with": ["r²SCAN+rVV10 with independent particles and G₀W₀'s gap", "r²SCAN+rVV10 with independent particles and G₀W₀'s gap, at 589 nm"]}]}, "notes_on_the_results": {"notes_on_several_methods": [{"methods": ["BLYP", "revPBE", "RPBE", "B3LYP"], "note": "Its relaxation moved far from the starting structure, so its bonding may differ from the real crystal's."}, {"methods": ["BLYP", "B3LYP", "HSE06 in our DFT code, on the structure from HSE06", "PBE0", "r²SCAN0", "r²SCANh"], "note": "The static permittivity is too unsure to count as a result."}, {"methods": ["BLYP", "revPBE", "RPBE", "B3LYP"], "note": "Its layers, chains or molecules are all but unbound in this functional, so its volume probably depends on where the relaxation stopped."}, {"methods": ["B3LYP", "HSE06", "HSE06+D3", "HSEsol", "PBE0", "r²SCAN0", "r²SCANh"], "note": "The field's k-mesh was a little too coarse. So the response is corrected by two thirds of the change that r²SCAN shows from that mesh to a converged one, since HSE06's electronic permittivity changed by about that share in our tests."}]}}